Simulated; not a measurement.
{"formula": "C30H18F4", "space_group": "P-1", "property": "orbital make-up of the electronic states", "method": {"name": "r²SCAN+rVV10, with Löwdin's projections of the states", "program": "our DFT code", "known_error": "In our tests on 61 crystals, our DFT code and VASP agreed within 0.05 eV on a centre and 1 point on a share nine times in ten, but another choice of orbitals often changes a share by 10 to 60% of itself, and typically moves a centre by 0.1 eV, or by 0.3 for an early metal's d and 0.7 for a metal's p."}, "notes": ["Our DFT code projects the states on free atoms' orbitals, made orthogonal by Löwdin's method, and our own script averages over energy, so counts and shares are approximate.", "A shell's centre is the mean energy of the middle 80% of its filled states, over all its element's atoms, and its marks are the means around their 10% and 90% points. Its count includes its share of the bonds, so a formally empty shell has one too.", "Energies are from the valence-band top, and states are counted down to −12 eV. A shell may have gaps between its marks, so its centre is a mean and needn't be a level. Weight in a distant band can pull a mark far out, and the centre too.", "The shares of the highest filled and the lowest empty state are means over any states that are degenerate with them. Those within 0.3 eV can differ, since a flatter band nearby can outweigh that state.", "The rest of the states lies in shells that aren't named, such as most elements' outer s, or in no orbital, as between the atoms."], "caution": "Some of these results are doubtful; see the notes after them.", "structure": {"cell": {"a": 3.8, "b": 9.592, "c": 13.741, "alpha": 79.03, "beta": 87.42, "gamma": 86.07}, "sites": [["C", "2i", -0.0007, 0.1502, 0.4837], ["C", "2i", 0.0126, 0.301, 0.4652], ["C", "2i", 0.1475, 0.9236, 0.4263], ["C", "2i", 0.1515, 0.0739, 0.4098], ["C", "2i", 0.1624, 0.3732, 0.3797], ["C", "2i", 0.2292, 0.8749, 0.2553], ["C", "2i", 0.2898, 0.861, 0.0801], ["C", "2i", 0.294, 0.8422, 0.3526], ["C", "2i", 0.3169, 0.3923, 0.8828], ["C", "2i", 0.3201, 0.1533, 0.3245], ["C", "2i", 0.3231, 0.2981, 0.309], ["C", "2i", 0.3687, 0.7996, 0.1781], ["C", "2i", 0.3921, 0.3351, 0.9807], ["C", "2i", 0.4081, 0.7926, 0.0041], ["C", "2i", 0.4294, 0.3302, 0.8035], ["H", "2i", 0.0523, 0.9669, 0.229], ["H", "2i", 0.0995, 0.6402, 0.4798], ["H", "2i", 0.133, 0.9606, 0.0649], ["H", "2i", 0.1653, 0.4883, 0.367], ["H", "2i", 0.2973, 0.3865, 0.0411], ["H", "2i", 0.3575, 0.3823, 0.7295], ["H", "2i", 0.4565, 0.0973, 0.2714], ["H", "2i", 0.4581, 0.3543, 0.2438], ["H", "2i", 0.4627, 0.748, 0.3804], ["F", "2i", 0.122, 0.5171, 0.8649], ["F", "2i", 0.3232, 0.8518, 0.9102]], "relaxed_in": "r²SCAN+rVV10", "starting_structure": "a measured one from the Crystallography Open Database"}, "values": {"filled_shells": {"C 2p": {"electrons_per_atom": 2.7, "centre_eV": -5.56, "lower_mark_eV": -9.8, "upper_mark_eV": -1.8}, "H 1s": {"electrons_per_atom": 0.7, "centre_eV": -6.68, "lower_mark_eV": -9.9, "upper_mark_eV": -4.1}, "F 2p": {"electrons_per_atom": 5.2, "centre_eV": -7.07, "lower_mark_eV": -10.2, "upper_mark_eV": -4.4}}, "shares_within_0.3_eV_of_the_valence_band_top_percent": {"C 2p": 98, "H 1s": 1, "the rest": 1}, "shares_within_0.3_eV_of_the_conduction_band_bottom_percent": {"C 2p": 96, "H 1s": 1, "the rest": 3}, "shares_of_the_highest_filled_state_percent": {"C 2p": 98, "H 1s": 1, "the rest": 1}, "shares_of_the_lowest_empty_state_percent": {"C 2p": 96, "H 1s": 1, "the rest": 3}}, "ground_state": {"method": "r²SCAN+rVV10", "program": "our DFT code", "energy_above_hull_meV_per_atom": 221, "magnetic_order": "none"}, "notes_on_the_results": {"notes": ["What a shell has below the lowest energy that is counted, as in the 2s bands of N, O and F, is left out, so its count can be short. That limit may run through a band here, so the marks and centres of F 2p may depend on it.", "The remaining notes are on the crystal's structure and ground state.", "Its volume ends 7% smaller than in the measured structure from which it began. The calculation leaves out thermal and zero-point expansion.", "In our tests on crystals of molecules, so narrow a gap in r²SCAN+rVV10 was typically 25 to 40% narrower than HSE06's, which may itself be too narrow."]}, "run_times": {"this_property": ["Our DFT code, r²SCAN+rVV10 single point with density of states (52 atoms, 63 k-points, 450-point k-mesh for the density of states): 1.8 min on 16 vCPUs (AMD EPYC)."]}}